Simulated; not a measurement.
{"material": "amorphous Zr₆₁Si₂₀Ta₁₉ oxide", "family": "optical oxide films and glasses", "design": {"base": "Zr", "second": "Si", "second_percent": 20, "third": "Ta", "third_percent": 19, "fourth": null, "fourth_percent": 0}, "nominal_atomic_percent": {"O": 67.69, "Si": 6.46, "Ta": 6.14, "Zr": 19.71}, "method": "The learned potential PET-MAD-S 1.6 cooled 6 melts of about 99 atoms (starting temperature 3500 to 3800 K) at 78 to 83 K/ps, with its pressure corrected to DFT's, to 45% of their starting temperature, and then to 300 K in a few ps. r²SCAN+rVV10 then relaxed each glass's atoms and volume at 0 K. Springs kept the hot anions from pairing. So fast a quench leaves more disorder than a real glass has, and the composition may really crystallise or unmix. VASP then calculated the cells in r²SCAN+rVV10 at one k-point, without spin. A cell counts as relaxed if no force is over 0.15 eV/Å. A learned potential proposes how the ions follow a strain or a field, and directions in which it slides are pinned. That can leave one cell's modulus a fifth too high. The moduli are Voigt's averages, an upper bound. Neighbours are counted within 1.32 times the cation's usual distance to its three nearest anions, and their means are over the cations. The mean bond length averages each kind of bond's median. The formation energy is from the elements' crystals and molecules, whose runs had their own cutoff and k-meshes, with no correction. The electrons' responses are plain r²SCAN's. The spectrum is of independent electrons on a finer mesh, with the empty bands raised by HSE06's shift. Tauc's line is fitted where α is 30,000 to 200,000 per cm, and no gap is given where it ends well below the cells' lowest transitions. The index is at 633 nm, from ε∞ in a finite field, with that spectrum's dispersion.", "check_against_measurements": {"summary": "Against measurements on dense films and bulk glasses of oxides and oxynitrides, this method's mean error, and its root-mean-square error in a change, were: density 1% low and 5% (45 cases); Young's modulus 18% low and 21% (29 cases); index 1% high and 3% (34 cases); dielectric constant κ 3% low and 37% (76 cases); Tauc gap 13% low and 23% (31 cases, and 1 with no value). Over amorphous materials of all sorts, they were 1% high and 2% for 50 bond lengths, and 1% high and 13% for 53 coordination numbers. No formation energy or thermal conductivity was compared.", "properties": {"density": {"bar": "met", "least_change_taken_as_resolved": "12%"}, "Young's modulus": {"bar": "missed, with an error in a change of 21% (23% among films), against a bar of 11% and 64% for predicting no change", "least_change_taken_as_resolved": "26%"}, "refractive index": {"bar": "missed, with an error in a change of 4.1% among films, against a bar of 3.5% and 19% for predicting no change", "least_change_taken_as_resolved": "7%"}, "dielectric constant κ": {"bar": "missed, with an error in a change of 37% (45% among films), against a bar of 15% and 90% for predicting no change", "least_change_taken_as_resolved": "57%"}, "Tauc gap": {"bar": "missed, with an error in a change of 23%, against a bar of 9% and 39% for predicting no change", "least_change_taken_as_resolved": "26%"}, "mean bond length": {"bar": "missed, with an error in a change of 2.7% among films, against a bar of 2% and 22% for predicting no change", "least_change_taken_as_resolved": "4%"}, "mean coordination number": {"bar": "missed, with an error in a change of 13% (15% among films), against a bar of 10% and 69% for predicting no change", "least_change_taken_as_resolved": "17%"}}}, "known_limit": "In the comparison with measurements, five of nine films with much La or Zr had a calculated κ of 1.6 to 1.8 times the measured one, though two of LaLuO₃ had a third too little. So a rise in κ that comes from adding either may not be real.", "density_g_per_cm3": {"mean": 5.181, "standard_error": 0.064, "cells": 6}, "youngs_modulus_gpa": {"mean": 105.451, "standard_error": 3.714, "cells": 6}, "refractive_index": {"mean": 2.002, "standard_error": 0.017, "cells": 4}, "static_dielectric_constant": {"mean": 15.483, "standard_error": 0.583, "cells": 4}, "tauc_gap_ev": {"mean": 5.196, "standard_error": 0.02, "cells": 4}, "mean_coordination": {"mean": 5.75, "standard_error": 0.074, "cells": 6}, "mean_bond_length_angstrom": {"mean": 2.027, "standard_error": 0.008, "cells": 6}, "formation_energy_ev_per_atom": {"mean": -3.364, "standard_error": 0.007, "cells": 6}, "reuss_lower_bound_on_youngs_modulus_gpa": 91.757, "neighbours": {"O": {"Si": {"number": 0.393, "median_distance_angstrom": 1.633}, "Ta": {"number": 0.502, "median_distance_angstrom": 1.962}, "Zr": {"number": 1.851, "median_distance_angstrom": 2.129}}, "Si": {"O": {"number": 4.051, "median_distance_angstrom": 1.633}}, "Ta": {"O": {"number": 5.611, "median_distance_angstrom": 1.962}}, "Zr": {"O": {"number": 6.359, "median_distance_angstrom": 2.129}}}, "spectrum": {"note": "Near and below the gap it includes the defect states that so fast a quench leaves.", "photon_energy_ev": [4.2, 4.7, 5.2, 5.7, 6.2, 6.7, 7.2, 7.7, 8.2], "epsilon_2": [0.0, 0.0, 0.027, 0.529, 1.85, 3.362, 4.35, 4.748, 4.629]}, "notes_on_the_results": {"remarks": ["HSE06's highest filled and lowest empty levels at Γ, which may be a defect's, lie 5.23, 5.16, 4.99, 5.11 eV apart in the cells. It puts the six levels on each side of the gap 1.13 eV further apart, on average, than r²SCAN does.", "Tauc's line is fitted to the cells' mean r²SCAN spectrum of independent electrons, raised by that much, where α is 30,000 to 200,000 cm⁻¹. α first reaches 10,000 cm⁻¹ at 5.35 eV and 100,000 cm⁻¹ at 5.85 eV.", "The cells' own indices are 2.004, 2.028, 1.953, 2.023, and those cells' mean density is 5.177 g/cm³."]}, "run_times": ["melt and quench on the learned potential PET-MAD-S 1.6 (with VASP's single points, to correct its pressure), 6 runs (96 to 102 atoms): 4,011 to 5,627 s each on 4 vCPUs (AMD EPYC, Intel Xeon).", "r²SCAN+rVV10 relaxation in VASP, 6 runs (96 to 102 atoms): 279 to 871 s each on 16 vCPUs (AMD EPYC, Intel Xeon).", "r²SCAN response to a field in VASP, 4 runs (99 to 102 atoms): 972 to 2,328 s each on 16 vCPUs (AMD EPYC, Intel Xeon).", "r²SCAN+rVV10 force constants in VASP, 4 runs (99 to 102 atoms): 443 to 729 s each on 16 vCPUs (AMD EPYC, Intel Xeon).", "r²SCAN+rVV10 elastic constants in VASP, 6 runs (96 to 102 atoms): 641 to 1,389 s each on 16 vCPUs (AMD EPYC, Intel Xeon).", "HSE06 levels in VASP, 4 runs (99 to 102 atoms): 167 to 267 s each on 16 vCPUs (AMD EPYC, Intel Xeon).", "r²SCAN optical spectrum in VASP, 4 runs (99 to 102 atoms): 352 to 960 s each on 16 vCPUs (AMD EPYC, Intel Xeon).", "r²SCAN response to a field in VASP (again, by damped steps, as the Born charges had missed their sum rule) (99 atoms): 1,782 s on 16 vCPUs (Intel Xeon)."]}